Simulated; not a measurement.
{"material": "I4/mmm Y₂BiO₂(103) on Pm-3m RuAl(100)", "family": "joints between two conductors", "design": {"substrate": "RuAl", "film": "Y2BiO2", "fit": 1}, "method": "One abrupt interface between two stoichiometric slabs in vacuum, at 0 K, with the film strained to the substrate. Indices are on the axes of each space group's standard setting. Each crystal was relaxed beforehand in r²SCAN+rVV10 in VASP. The learned potential PET-MAD ranked its faces and endings, and with D3 chose the arrangement, and but for magnetic metals and some other magnets set the film's thinning and inner displacements and each slab's far face, which DFT holds as they are. r²SCAN+rVV10 in our DFT code (PAW, 480 eV, dipole correction) relaxed up to 6 Å on each side of the interface, and the same atoms of each slab alone, for up to three pairs of endings. The values are those of the pair with the highest work of separation less the cost of its two cuts, which is the potential's less what the bare slabs gain in DFT.", "check_against_measurements": {"summary": "The works were compared with published values for 30 pairs. The 6 pairs of solid elements, whose values rest on estimated surface energies, were 0.27 J/m² off (root mean square), but the 24 of a metal on a carbide, nitride or boride, mostly measured as liquid drops and then raised by 28% (the median by which the solid metals' calculated surface energies exceed their liquids' measured surface tensions), were 1.3 J/m² too high on average, and their differences hardly beat predicting none (1.15 against 1.26 J/m²). The work functions of 41 faces, nearly all of elements, were 0.31 eV off, and 0.11 eV too low on average. Works between other compounds, and the distance, are unchecked. About a fifth of the library was added after this comparison: most of its magnets, ordered alloys and semimetals, every crystal of over 24 atoms, and those with Pr, Nd or a noble gas.", "properties": {"work of separation": {"bar": "missed, with an error in a change of 1.18 J/m², against a bar of 0.45 and 1.44 for predicting no change", "least_change_taken_as_resolved": "1.45 J/m²"}, "contact potential": {"bar": "missed, with an error in a change of 0.41 eV, against a bar of 0.30 and 0.82 for predicting no change", "least_change_taken_as_resolved": "0.45 eV"}}}, "warnings": ["Nothing tests how far the two crystals would react in time, or whether this interface could be grown. Other faces, endings or oxygen contents can give very different values."], "substrate": {"formula": "RuAl", "space_group": "Pm-3m", "lattice_lengths_A": [2.979, 2.979, 2.979], "face": "(100)", "cells_in_the_ending": 1, "outer_planes_before_relaxing": "Ru, Al at 1.5 Å, Ru at 3.0 Å", "on_the_relaxed_bare_face": "each element's outermost atom lies at a depth of 0.0 Å for Ru and 1.2 Å for Al", "bare_work_function_eV": 4.46}, "film": {"formula": "Y2BiO2", "space_group": "I4/mmm", "lattice_lengths_A": [3.855, 3.855, 13.401], "face": "(103)", "cells_in_the_ending": 1, "outer_planes_before_relaxing": "O, Y₂Bi at 0.7 Å, O at 1.5 Å, O at 2.9 Å", "on_the_relaxed_bare_face": "each element's outermost atom lies at a depth of 0.0 Å for O, 0.6 Å for Bi and 0.6 Å for Y", "note": "The lattice lengths are the unstrained crystal's, and the bare levels the strained film's.", "bare_work_function_eV": 3.55}, "fit": "3 cells of Y₂BiO₂(103) on 12 of RuAl(100), with [33-1] along [023], in 106.5 Å² and 156 atoms; the film is strained by +3.0% and +1.0% in the plane and −1.8% along its normal", "values": {"work_of_separation_J_per_m2": 2.7, "shortest_distance_across_A": 2.06, "contact_potential_eV": -0.91}, "standard_errors": {}, "definitions": {"work_of_separation_J_per_m2": "The energy to part the interface into two relaxed slabs, with the film still strained.", "shortest_distance_across_A": "The shortest distance between an atom of the substrate and one of the film.", "contact_potential_eV": "The film's work function less the substrate's, on the bare faces that join."}, "search": ["the learned potential PET-MAD, with D3's dispersion, relaxed 32 placings of 2 pairs of endings, and has a work of separation of 2.81 J/m² for this one", "RuAl ends, before relaxing and in one cell of its face, in Ru, Al at 1.5 Å, Ru at 3.0 Å", "Y₂BiO₂ ends, before relaxing and in one cell of its face, in O, Y₂Bi at 0.7 Å, O at 1.5 Å, O at 2.9 Å"], "other_endings": ["in the same DFT with RuAl ending in Al, Ru at 1.5 Å, Al at 3.0 Å, which ranks 1.34 J/m² behind: contact potential +0.35 eV and work of separation 1.42 J/m², with a bare work function of 3.20 eV for RuAl and O–Al nearest across (its joined cell's furthest atom, of Al, moved 0.36 Å)"], "bonding": "shortest distance across 2.06 Å (O–Ru, the film's atom first); contacts within 1.17 times their covalent radii and 0.7 Å of both atoms' shortest: O–Ru 3.8 per nm² at 2.06–2.23 Å, Bi–Ru 11.3 per nm² at 2.69–3.22 Å, Y–Ru 7.5 per nm² at 2.87–3.10 Å", "structure": {"cell_A": [[5.957, 8.936, 0.0], [-5.957, 8.936, 0.0], [0.0, 0.0, 35.84]], "symbols": "Al Ru Al Ru Al Ru Al Ru Al Ru Al Ru Al Ru Al Ru Al Ru Al Ru Al Ru Al Ru Al Ru Al Ru Al Ru Al Ru Al Ru Al Ru Al Ru Al Ru Al Ru Al Ru Al Ru Al Ru Al Ru Al Ru Al Ru Al Ru Al Ru Al Ru Al Ru Al Ru Al Ru Al Ru Al Ru Al Ru Al Ru Al Ru Al Ru Al Ru Al Ru Al Ru Al Ru Al Ru Al Ru Al Ru Al Ru Al Ru O Y Bi Y O O Y Bi Y O O Y Bi Y O O Y Bi Y O O Y Bi Y O O Y Bi Y O O Y Bi Y O O Y Bi Y O O Y Bi Y O O Y Bi Y O O Y Bi Y O O Y Bi Y O", "substrate_atoms": 96, "positions_from_the_learned_potential_A": [[-1.49, 7.45, 7.0], [-2.98, 5.96, 8.27], [-1.49, 7.45, 9.83], [-2.98, 5.96, 11.28], [-1.49, 7.44, 12.74], [-2.99, 5.98, 14.28], [-1.5, 7.47, 15.81], [-2.95, 5.82, 17.24], [-1.49, 10.43, 7.0], [-2.98, 8.93, 8.27], [-1.49, 10.42, 9.83], [-2.98, 8.94, 11.28], [-1.5, 10.42, 12.75], [-2.96, 8.89, 14.23], [-1.45, 10.44, 15.71], [-2.89, 9.13, 17.16], [-1.49, 13.41, 7.0], [-2.98, 11.91, 8.27], [-1.49, 13.4, 9.83], [-2.98, 11.91, 11.28], [-1.48, 13.41, 12.76], [-2.99, 11.91, 14.25], [-1.51, 13.38, 15.69], [-3.28, 11.92, 17.18], [-4.47, 10.43, 7.0], [0.0, 17.87, 8.27], [-4.47, 10.42, 9.83], [-5.96, 8.94, 11.28], [-4.47, 10.41, 12.75], [-0.02, 17.83, 14.23], [-4.47, 10.29, 15.58], [-0.09, 0.19, 17.16], [1.49, 4.47, 7.0], [0.0, 2.98, 8.27], [1.49, 4.47, 9.83], [0.0, 2.98, 11.28], [1.49, 4.47, 12.76], [0.01, 2.97, 14.25], [1.49, 4.59, 15.63], [0.3, 2.98, 17.18], [1.49, 7.45, 7.0], [0.0, 5.96, 8.27], [1.49, 7.45, 9.83], [0.0, 5.96, 11.28], [1.49, 7.45, 12.74], [-0.03, 5.98, 14.22], [1.49, 7.4, 15.68], [-0.04, 5.91, 17.18], [1.49, 10.43, 7.0], [0.0, 8.93, 8.27], [1.49, 10.42, 9.83], [0.0, 8.94, 11.28], [1.49, 10.43, 12.75], [-0.01, 8.93, 14.23], [1.49, 10.51, 15.69], [0.15, 8.96, 17.11], [1.49, 13.41, 7.0], [0.0, 11.91, 8.27], [1.49, 13.4, 9.83], [0.0, 11.91, 11.28], [1.49, 13.42, 12.76], [-0.01, 11.92, 14.23], [1.49, 13.37, 15.71], [-0.07, 11.97, 17.26], [-4.47, 7.45, 7.0], [0.0, 14.89, 8.27], [-4.47, 7.45, 9.83], [0.0, 14.89, 11.28], [-4.47, 7.44, 12.75], [0.01, 14.92, 14.28], [-4.47, 7.48, 15.92], [-0.04, 14.75, 17.24], [4.47, 7.45, 7.0], [2.98, 5.96, 8.27], [4.47, 7.45, 9.83], [2.98, 5.96, 11.28], [4.47, 7.44, 12.74], [3.0, 5.98, 14.21], [4.48, 7.47, 15.8], [3.03, 5.91, 17.18], [4.47, 10.43, 7.0], [2.98, 8.93, 8.27], [4.47, 10.42, 9.83], [2.98, 8.94, 11.28], [4.47, 10.42, 12.76], [2.98, 8.93, 14.23], [4.43, 10.44, 15.7], [2.82, 8.96, 17.11], [-1.49, 4.47, 7.0], [2.98, 11.91, 8.27], [-1.49, 4.47, 9.83], [2.98, 11.91, 11.28], [-1.5, 4.47, 12.76], [2.98, 11.92, 14.23], [-1.47, 4.44, 15.69], [3.04, 11.97, 17.26], [5.46, 9.34, 28.84], [-4.47, 8.56, 28.17], [-0.5, 14.55, 28.06], [-0.5, 2.46, 28.06], [-4.47, 10.62, 27.45], [-0.5, 2.8, 25.93], [-4.47, 10.95, 25.21], [-0.5, 16.97, 25.19], [1.49, 13.87, 25.27], [-0.5, 13.05, 24.58], [1.49, 14.24, 23.08], [-0.49, 13.45, 22.41], [-0.51, 1.41, 22.57], [-4.47, 7.44, 22.42], [-0.51, 15.54, 21.71], [-4.47, 7.98, 20.31], [-0.53, 16.25, 19.58], [-1.0, 4.25, 19.16], [-4.47, 10.14, 19.7], [5.47, 9.47, 19.16], [-2.48, 9.34, 28.84], [-0.5, 8.56, 28.17], [-2.49, 5.61, 28.06], [-2.48, 11.4, 28.06], [-0.5, 10.62, 27.45], [-2.48, 11.74, 25.93], [-0.5, 10.95, 25.21], [-2.48, 8.04, 25.19], [-0.5, 4.93, 25.27], [-2.48, 4.12, 24.58], [-0.49, 5.27, 23.07], [-2.49, 4.51, 22.41], [-2.47, 10.34, 22.57], [-0.46, 7.41, 22.41], [-2.47, 6.6, 21.71], [-0.45, 7.97, 20.31], [-2.45, 7.32, 19.58], [-1.99, 13.18, 19.17], [-0.47, 10.1, 19.63], [-2.49, 9.47, 19.16], [1.49, 9.34, 28.84], [3.48, 8.56, 28.17], [1.48, 5.61, 28.06], [1.49, 11.4, 28.06], [3.48, 10.62, 27.45], [1.49, 11.74, 25.93], [3.48, 10.95, 25.21], [1.49, 8.04, 25.19], [-2.48, 13.87, 25.27], [1.49, 4.12, 24.58], [3.47, 5.27, 23.07], [1.49, 4.47, 22.42], [1.49, 10.46, 22.45], [3.44, 7.41, 22.42], [1.49, 6.52, 21.65], [3.42, 7.97, 20.31], [1.49, 7.15, 19.47], [1.49, 13.26, 19.16], [3.45, 10.1, 19.63], [1.49, 9.24, 18.79]], "relaxed_positions_A": [[-1.49, 7.45, 7.0], [-2.98, 5.96, 8.27], [-1.49, 7.45, 9.83], [-2.98, 5.96, 11.28], [-1.5, 7.46, 12.75], [-2.95, 5.96, 14.27], [-1.56, 7.45, 15.9], [-3.2, 5.77, 17.28], [-1.49, 10.43, 7.0], [-2.98, 8.93, 8.27], [-1.49, 10.42, 9.83], [-2.98, 8.94, 11.28], [-1.5, 10.41, 12.75], [-2.94, 8.92, 14.28], [-1.46, 10.46, 15.82], [-3.2, 9.1, 17.2], [-1.49, 13.41, 7.0], [-2.98, 11.91, 8.27], [-1.49, 13.4, 9.83], [-2.98, 11.91, 11.28], [-1.48, 13.41, 12.74], [-2.96, 11.93, 14.23], [-1.49, 13.38, 15.74], [-3.29, 11.92, 17.21], [-4.47, 10.43, 7.0], [0.0, 17.87, 8.27], [-4.47, 10.42, 9.83], [-5.96, 8.94, 11.28], [-4.47, 10.41, 12.76], [-0.04, 17.85, 14.28], [-4.47, 10.43, 15.49], [0.22, 0.16, 17.2], [1.49, 4.47, 7.0], [0.0, 2.98, 8.27], [1.49, 4.47, 9.83], [0.0, 2.98, 11.28], [1.49, 4.48, 12.77], [-0.02, 3.0, 14.23], [1.49, 4.57, 15.62], [0.31, 2.99, 17.21], [1.49, 7.45, 7.0], [0.0, 5.96, 8.27], [1.49, 7.45, 9.83], [0.0, 5.96, 11.28], [1.49, 7.47, 12.77], [-0.05, 5.98, 14.24], [1.49, 7.4, 15.62], [-0.0, 5.95, 17.21], [1.49, 10.43, 7.0], [0.0, 8.93, 8.27], [1.49, 10.42, 9.83], [0.0, 8.94, 11.28], [1.49, 10.4, 12.77], [-0.04, 8.93, 14.29], [1.49, 10.52, 15.67], [0.24, 8.91, 17.17], [1.49, 13.41, 7.0], [0.0, 11.91, 8.27], [1.49, 13.4, 9.83], [0.0, 11.91, 11.28], [1.49, 13.41, 12.77], [-0.04, 11.89, 14.23], [1.49, 13.32, 15.6], [0.02, 12.01, 17.29], [-4.47, 7.45, 7.0], [0.0, 14.89, 8.27], [-4.47, 7.45, 9.83], [0.0, 14.89, 11.28], [-4.47, 7.46, 12.78], [-0.02, 14.89, 14.27], [-4.47, 7.41, 15.69], [0.22, 14.7, 17.28], [4.47, 7.45, 7.0], [2.98, 5.96, 8.27], [4.47, 7.45, 9.83], [2.98, 5.96, 11.28], [4.47, 7.46, 12.75], [3.03, 5.98, 14.24], [4.54, 7.45, 15.9], [2.98, 5.95, 17.21], [4.47, 10.43, 7.0], [2.98, 8.93, 8.27], [4.47, 10.42, 9.83], [2.98, 8.94, 11.28], [4.48, 10.41, 12.75], [3.02, 8.93, 14.29], [4.44, 10.46, 15.82], [2.74, 8.91, 17.17], [-1.49, 4.47, 7.0], [2.98, 11.91, 8.27], [-1.49, 4.47, 9.83], [2.98, 11.91, 11.28], [-1.49, 4.47, 12.74], [3.01, 11.89, 14.23], [-1.49, 4.45, 15.74], [2.96, 12.01, 17.29], [5.46, 9.33, 28.97], [-4.47, 8.54, 28.31], [-0.5, 14.53, 28.19], [-0.49, 2.45, 28.19], [-4.47, 10.61, 27.59], [-0.49, 2.78, 26.06], [-4.47, 10.93, 25.35], [-0.5, 16.96, 25.33], [1.49, 13.85, 25.4], [-0.5, 13.04, 24.71], [1.49, 14.25, 23.21], [-0.49, 13.46, 22.54], [-0.5, 1.56, 22.55], [-4.47, 7.44, 22.53], [-0.5, 15.56, 21.81], [-4.47, 8.0, 20.43], [-0.51, 16.23, 19.66], [-1.02, 4.29, 19.14], [-4.47, 10.14, 19.84], [5.5, 9.43, 19.11], [-2.48, 9.33, 28.97], [-0.49, 8.54, 28.31], [-2.49, 5.6, 28.19], [-2.48, 11.38, 28.19], [-0.49, 10.61, 27.59], [-2.48, 11.72, 26.06], [-0.49, 10.93, 25.35], [-2.48, 8.02, 25.33], [-0.5, 4.91, 25.4], [-2.48, 4.1, 24.71], [-0.49, 5.3, 23.2], [-2.48, 4.52, 22.54], [-2.48, 10.5, 22.55], [-0.47, 7.42, 22.5], [-2.48, 6.62, 21.81], [-0.48, 7.98, 20.39], [-2.47, 7.29, 19.66], [-1.95, 13.23, 19.14], [-0.5, 10.11, 19.68], [-2.52, 9.43, 19.11], [1.49, 9.33, 28.97], [3.48, 8.54, 28.31], [1.48, 5.6, 28.19], [1.49, 11.38, 28.19], [3.48, 10.61, 27.59], [1.49, 11.72, 26.06], [3.48, 10.93, 25.35], [1.49, 8.02, 25.33], [-2.48, 13.85, 25.4], [1.49, 4.1, 24.71], [3.47, 5.3, 23.2], [1.49, 4.48, 22.58], [1.49, 10.41, 22.57], [3.45, 7.42, 22.5], [1.49, 6.53, 21.73], [3.46, 7.98, 20.39], [1.49, 7.21, 19.58], [1.49, 13.11, 19.43], [3.48, 10.11, 19.68], [1.49, 9.3, 18.97]], "largest_force_eV_per_A": 0.071}, "run_times": ["structure search with the learned potential PET-MAD and D3 (156 atoms): 193 s on 16 vCPUs (AMD EPYC).", "r²SCAN+rVV10 relaxation of a slab in our DFT code, 5 runs (60 to 156 atoms): 74 to 742 s each on 16 vCPUs (Intel Xeon).", "r²SCAN+rVV10 single point of a slab in our DFT code, 5 runs (60 to 156 atoms): 60 to 364 s each on 16 vCPUs (AMD EPYC, Intel Xeon)."]}